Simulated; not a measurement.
{"formula": "C14H12Co3N2O12", "space_group": "P-1", "property": "magnetic ground state among collinear orders", "method": {"name": "r²SCAN+rVV10", "program": "dft", "known_error": "On insulators without a U in our tests, it told rightly whether a magnet has a net moment or is an antiferromagnet in 124 of 135, missed measured ordered moments by 0.4 μB on average, and gave an order to 9 of 22 that really have none. Its competing phases and elements may have used one too. Put on one zero, their energies agreed within 0.13 meV per atom in nine of ten, but about one magnetic run in fifty ended in another state."}, "notes": ["The moments are spins alone, and a site's is that within a sphere whose radius is about 0.4 of its atom's shortest bond.", "A label such as Co1 counts that element's sites, in the structure's order.", "Without a U, the gap in r²SCAN+rVV10 of a compound with moments on an open d shell can be several times too narrow."], "caution": "Some of these results are doubtful; see the notes after them.", "values": {"magnetic_order": "ferrimagnetic", "kind_of_order_is_decided_in_this_method": false, "net_moment_μB_per_formula_unit": 3.0, "magnetisation_T": 0.089, "site_moments_μB": {"Co1": -2.58, "Co2": 2.55}, "list_of_orders": [{"order": "spins opposed in none of the Co2–Co2 pairs at 2.97 Å, all of the Co1–Co2 pairs at 3.54 Å, all at 3.78 Å, all of the Co1–Co1 pairs at 6.52 Å and none of the Co2–Co2 pairs at 6.96 Å", "energy_meV_per_magnetic_atom": -21}, {"order": "the ground state's order (spins opposed in none of the Co2–Co2 pairs at 2.97 Å, all of the Co1–Co2 pairs at 3.54 Å, all at 3.78 Å, none of the Co1–Co1 pairs at 6.52 Å and none of the Co2–Co2 pairs at 6.96 Å)", "energy_meV_per_magnetic_atom": -21}, {"order": "spins opposed in none of the Co2–Co2 pairs at 2.97 Å, all of the Co1–Co2 pairs at 3.54 Å, all at 3.78 Å, none of the Co1–Co1 pairs at 6.52 Å and all of the Co2–Co2 pairs at 6.96 Å", "energy_meV_per_magnetic_atom": -21}, {"order": "spins opposed in all of the Co2–Co2 pairs at 2.97 Å, none of the Co1–Co2 pairs at 3.54 Å, all at 3.78 Å, all of the Co1–Co1 pairs at 6.52 Å and all of the Co2–Co2 pairs at 6.96 Å", "energy_meV_per_magnetic_atom": -9.9}, {"order": "parallel spins", "energy_meV_per_magnetic_atom": 0}]}, "structure": {"cell": {"a": 6.525, "b": 6.689, "c": 9.831, "alpha": 76.8, "beta": 72.05, "gamma": 77.14}, "sites": [["N", "2i", 0.2012, 0.6897, 0.643], ["H", "2i", 0.045, 0.3135, 0.4457], ["H", "2i", 0.2456, 0.6763, 0.9573], ["H", "2i", 0.2584, 0.1523, 0.1644], ["H", "2i", 0.3324, 0.3125, 0.0313], ["H", "2i", 0.2983, 0.2017, 0.5399], ["H", "2i", 0.4695, 0.6985, 0.7104], ["Co", "1a", 0, 0, 0], ["Co", "2i", 0.0381, 0.5267, 0.8409], ["C", "2i", 0.1199, 0.7169, 0.5293], ["C", "2i", 0.1382, 0.781, 0.2665], ["C", "2i", 0.2389, 0.7694, 0.3862], ["C", "2i", 0.3903, 0.1839, 0.7904], ["C", "2i", 0.4064, 0.7221, 0.6171], ["C", "2i", 0.4543, 0.7982, 0.3593], ["C", "2i", 0.4648, 0.2219, 0.5221], ["O", "2i", 0.0179, 0.649, 0.2857], ["O", "2i", 0.0893, 0.6873, 0.9762], ["O", "2i", 0.1782, 0.9232, 0.1569], ["O", "2i", 0.2791, 0.2989, 0.138], ["O", "2i", 0.2952, 0.0299, 0.8393], ["O", "2i", 0.3587, 0.342, 0.8497]], "relaxed_in": "r²SCAN+rVV10", "starting_structure": "a measured one from the Crystallography Open Database"}, "ground_state": {"method": "r²SCAN+rVV10", "program": "dft", "energy_above_hull_meV_per_atom": 161}, "notes_on_the_results": {"notes": ["By their coarse meshes of k-points, the list's energies can be several meV off.", "The magnetic order is undecided, since the lowest states are too close to rank with confidence. One of them has opposed spins and no net moment, and the values are for another. Spins are parallel out to 2.96 Å, and opposed in all of the Co1–Co2 pairs at 3.54 Å and in all at 3.77 Å.", "No state is clearly lower than this one, of those found from 18 collinear starts. The list's distances and energies, per Co, are from rougher runs with fewer k-points, on the structure relaxed from parallel spins. With the two compared states relaxed and with the full k-points, this state lies 22 meV per Co below parallel spins. The list leaves out further states, from −21 up."]}}